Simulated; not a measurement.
{"formula": "Al2CrS4", "space_group": "Imma", "property": "electric field gradients and quadrupole couplings", "method": {"name": "r²SCAN", "program": "dft", "known_error": "These runs use the DFT code's usual PAW data, as the ground state did."}, "notes": ["The gradients are for atoms at rest. Vzz is the tensor's principal value of largest size. A coupling is the size of eQVzz/h, for the isotope's tabulated quadrupole moment Q (Stone, IAEA, INDC(NDS)-0833, 2021). A site's number counts its element's sites in the structure's order.", "The gradients are those of the magnetic state, whose order, uneven filling of the orbitals or slight distortion can give a site a gradient or an asymmetry that the structure's symmetry forbids. Where it makes a site's atoms differ, the largest is given. An NQR line leaves out the hyperfine field of that order, which would split it.", "The remaining notes are on the crystal's structure and ground state.", "r²SCAN can give a metal moments that are too large, or that the real one lacks, and can choose the wrong order."], "caution": "Some of these results are doubtful; see the notes after them.", "values": {"sites": {"Al1": {"Vzz_1e21_V_per_m2": 0.28, "asymmetry": 0.95, "Vzz_axis": "at 21° to its shortest bond (to S)", "isotope": "27Al", "quadrupole_coupling_size_MHz": 0.987, "highest_NQR_line_MHz": 0.263}, "Al2": {"Vzz_1e21_V_per_m2": -0.16, "asymmetry": 0.38, "Vzz_axis": "along c", "isotope": "27Al", "quadrupole_coupling_size_MHz": 0.581, "highest_NQR_line_MHz": 0.17}, "Cr": {"Vzz_1e21_V_per_m2": -4.56, "asymmetry": 0.27, "isotope": "53Cr", "quadrupole_coupling_size_MHz": 16.5, "highest_NQR_line_MHz": 8.37}, "S1": {"Vzz_1e21_V_per_m2": 6.37, "asymmetry": 0.42, "isotope": "33S", "quadrupole_coupling_size_MHz": 10.7, "highest_NQR_line_MHz": 5.51}, "S2": {"Vzz_1e21_V_per_m2": 6.68, "asymmetry": 0.96, "isotope": "33S", "quadrupole_coupling_size_MHz": 11.2, "highest_NQR_line_MHz": 6.41}}}, "structure": {"cell": {"a": 6.918, "b": 7.109, "c": 10.378}, "sites": [["Al", "4a", 0, 0, 0], ["Al", "4e", 0, 0.25, 0.6388], ["Cr", "4c", 0.25, 0.25, 0.25], ["S", "8h", 0, 0.0123, 0.2343], ["S", "8i", 0.2394, 0.25, -0.0021]], "relaxed_in": "r²SCAN", "starting_structure": "a calculated one from the Materials Project"}, "ground_state": {"method": "r²SCAN", "program": "dft", "energy_above_hull_meV_per_atom": 33, "magnetic_order": "antiferromagnetic"}, "notes_on_the_results": {"notes": ["By Löwdin's projections in the DFT code, Al1's p orbital along the axis of Vzz holds 0.56 electrons, and the two across it 0.56 each on average; Al2's p orbital along the axis of Vzz holds 0.53 electrons, and the two across it 0.52 each on average. These counts move charge from anions to cations, so they compare only between sites with like neighbours, and to about 0.03 electron. In our tests an imbalance of under 0.2 electron followed the gradient poorly.", "At Cr, S1 and S2, a coarser mesh of k-points may change the gradient by up to a quarter, or by 0.04 × 10²¹ V/m² where it is small.", "Where the asymmetry is near 1, Vzz's sign and axis say little.", "The remaining notes are on the crystal's structure and ground state.", "Learned potentials relaxed some other structures of this formula and put them higher, and DFT didn't calculate them, so one may still be lower.", "The ground state's bands, in r²SCAN, touch or overlap only slightly, and that functional can close a real gap."]}, "run_times": {"this_property": ["r²SCAN single point with electric field gradients (14 atoms, 9×9×9 k-mesh, spin-polarised): 4.5 min on 4 vCPUs (Intel Xeon).", "r²SCAN single point with electric field gradients on a coarser k-mesh as a check (14 atoms, 7×7×7 k-mesh, spin-polarised): 65 s on 4 vCPUs (Intel Xeon).", "r²SCAN single point (14 atoms, 144 k-points, spin-polarised): 19 s on 16 vCPUs (AMD EPYC).", "Together these used 27 vCPU-minutes."]}}